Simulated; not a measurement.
{"formula": "K2Ti6O13", "space_group": "C2/m", "property": "relaxed structure and ground state", "method": {"name": "r²SCAN", "program": "ABINIT 10.8.3", "in_general": "The crystal is relaxed with density functional theory in ABINIT, a plane-wave PAW code, using r²SCAN, a meta-GGA functional, with spin. DFT starts from a learned potential's guess (PET-MAD or PET-OMat) where that lies near the starting structure, and from the starting structure too where the guess goes far. A few collinear magnetic orders are tried wherever a moment survives, and the relaxation keeps the starting symmetry unless such an order lowers it. All this is at 0 K, for perfectly ordered crystals, without zero-point energy, spin–orbit coupling, a Hubbard U or long-range dispersion forces. ABINIT's PAW files are the JTH set, which was made with PBE.", "caveats": ["With this program's PAW files, the formation energies of some oxides, nitrides and fluorides lay 0.04 to 0.07 eV per atom from another program's in tests."]}, "values": {"volume_Å3_per_atom": 12.75, "density_g_per_cm3": 3.56, "formation_energy_eV_per_atom": -3.187, "band_gap_eV": 3.27, "least_direct_gap_eV": 3.35, "magnetic_order": "none"}, "structure": {"cell": {"a": 15.674, "b": 3.791, "c": 9.148, "beta": 99.82}, "sites": [["K", "4i", 0.4544, 0, 0.2449], ["Ti", "4i", 0.1144, 0, 0.0963], ["Ti", "4i", 0.171, 0, 0.4375], ["Ti", "4i", 0.232, 0, 0.7764], ["O", "2a", 0, 0, 0], ["O", "4i", 0.078, 0, 0.2909], ["O", "4i", 0.135, 0, 0.616], ["O", "4i", 0.167, 0, 0.9155], ["O", "4i", 0.2389, 0, 0.2404], ["O", "4i", 0.2965, 0, 0.5717], ["O", "4i", 0.3582, 0, 0.8873]], "relaxed_in": "r²SCAN", "starting_structure": "a measured one from the Crystallography Open Database", "before_relaxation": {"space_group": "C2/m", "cell": {"a": 15.582, "b": 3.82, "c": 9.112, "beta": 99.76}, "sites": [["K", "4i", 0.454, 0, 0.2474], ["Ti", "4i", 0.1142, 0, 0.098], ["Ti", "4i", 0.1716, 0, 0.4386], ["Ti", "4i", 0.2325, 0, 0.7762], ["O", "2a", 0, 0, 0], ["O", "4i", 0.0764, 0, 0.291], ["O", "4i", 0.133, 0, 0.616], ["O", "4i", 0.1677, 0, 0.917], ["O", "4i", 0.237, 0, 0.237], ["O", "4i", 0.2964, 0, 0.572], ["O", "4i", 0.3591, 0, 0.891]]}}, "measured": ["Measured at an unlisted temperature: a = 15.582 Å, b = 3.820 Å, c = 9.112 Å and β = 99.76° (Cid-Dresdner and Buerger, Zeitschrift für Kristallographie 117, 411, 1962; COD 9008090). The relaxed volume is 0.2% larger. In the measured cell, the relaxed fractional coordinates put every atom within 0.04 Å of its measured place."], "notes_on_the_results": {"notes": ["Relaxed K₂Ti₆O₁₃: space group C2/m, 21 atoms in the primitive cell, 12.75 Å³ per atom, 3.56 g/cm³", "Neighbours: K has 8 O at 2.69 to 3.11 Å [3 more O at 3.36 to 3.37 Å]. Ti1, Ti2 and Ti3 have 6 O at 1.76 to 2.27 Å [TiO₆ octahedron, uneven bonds, angles 77 to 109°]. O1 has 2 Ti at 1.86 Å (180° apart) and 4 K at 3.11 Å. O2 and O3 have 2 Ti at 1.80 to 1.96 Å (111° apart) and 2 K at 2.69 to 2.79 Å. O4 has 2 Ti at 1.76 and 1.97 Å (170° apart) and 2 K at 2.90 Å. O5 and O6 have 4 Ti at 1.96 to 2.27 Å. O7 has 3 Ti (2 at 1.94 and 1 at 2.06 Å). The shortest Ti–Ti distance is 3.08 Å, K–Ti 3.46 Å and K–K 3.79 Å.", "Formation energy: −3.187 eV per atom, from bcc K (space group Im-3m), ω-Ti (space group P6/mmm, lower in r²SCAN than its usual form) and O₂ molecules.", "Magnetism: no moments survive from a start with parallel spins.", "Band gap (r²SCAN): 3.27 eV, indirect, from the zone-boundary point k = (0.5, 0.5, −0.5) to Γ. The least direct gap is 3.35 eV, at the zone-boundary point k = (0.5, 0.5, 0). Here k is in the reciprocal axes of the conventional cell."]}, "run_times": {"this_calculation": ["ABINIT, r²SCAN single point, 2 runs (21 atoms): 10 min (25 k-points, spin-polarised, light settings) and 11 min (80 k-points) on 16 vCPUs (Intel Xeon).", "The learned potential PET-OMat, finite-difference Hessian to precondition DFT's relaxation (21 atoms): 10 s on 4 vCPUs (Intel Xeon).", "ABINIT, r²SCAN relaxation (21 atoms, 25 k-points, 3 steps): 12 min on 16 vCPUs (Intel Xeon).", "ABINIT, r²SCAN single point with band energies (21 atoms, 36 k-points, bands at 134 k-points): 18 min on 16 vCPUs (Intel Xeon).", "Together these used 14 vCPU-hours."]}}